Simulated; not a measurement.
{"material": "AlN with Ga on 50% of the cation sites, stress-free", "series": ["AlN with 24 X on cation sites, in a cell of 48 formula units, stress-free: the element X changes", "AlN with n Ga on cation sites, in a cell of 48 formula units, stress-free: the number n changes", "Wurtzites with 24 Ga on cation sites, in a cell of 48 formula units, stress-free: the host changes"], "method": "Plane-wave PAW DFT in our DFT code, with static nuclei, in a neutral periodic cell of 48 formula units, Al24Ga24N48. Structures were searched with the learned potential PET-MAD, which also proposed the steps, and relaxed on r²SCAN+rVV10's forces at the k-point (¼, ¼, ¼). Values in r²SCAN, PBEsol and LDA are each relaxed again in that functional, on its own lattice, and HSE06's are single points on the r²SCAN+rVV10 structures. Energies, gaps and charges are taken on four k-points that include Γ, after a search for lower electronic states, which also tries spin in the main method, and in the others if the gap is narrow. A gap is between the last filled and the first empty level there, a defect's included. The smooth cutoff is centred at 570 eV, or 510 eV in HSE06. The cell's size and c/a are free, and it keeps its hexagonal shape. The cations are in one fixed quasi-random arrangement. Coordinations are Hoppe's effective ones, with their weighted bond lengths. The dopants' and vacancies' sites aren't searched again in the reversed state, so it can differ in energy. Uniform reversal is a climbing elastic band on which the columns of atoms along c are held in step. The atoms are otherwise free. A barrier is its top over the starting state. That top wasn't tested for a second unstable direction, so a lower way may lie beside it. The polarisation is half the charge that a reversal moves along c, by Berry phases. Those phases, and the images' and the reversed state's energies, are at (¼, ¼, ¼). The steepest slope is the field along c at which the band's own path would run downhill throughout. Nothing is relaxed in a field, so it only estimates the intrinsic coercive field. Real films switch by nuclei and moving walls, at lower fields. The free path holds no atoms, and its barrier depends on the cell's size. It was searched with PET-MAD, on which its way between the saddles rests. The other methods have only the saddle that is highest in the main one.", "known_errors": ["The checks against measurements give mean differences, for r²SCAN+rVV10 unless another method is named. Our marks were set beforehand. A value's is in brackets, and changes between compositions or stresses have to be within 50% of their size, with 80% going the right way.", "The polarisation, against the remanent one of AlScN, AlBN, AlYN, AlGdN, GaScN and ZnMgO films: 7% off on 15 values (mark 10%); the changes are 37% off; 6 of 6 go the right way. This met our marks.", "The steepest slope of a uniform reversal's energy against its polarisation, in stress-free cells, against alloy films' coercive fields: 4.0 times as large on 9 values (mark 50%). This missed our marks. In clamped AlScN it's 6 times. Films switch by nuclei and moving walls.", "That slope's relative changes, against those of coercive fields: the changes are 39% off; 12 of 14 go the right way. This met our marks.", "Barriers have no measured values. Other dopants weren't checked, nor the effects of vacancies.", "VASP's r²SCAN+rVV10 differs by 1% on 6 barriers (of 228 meV per formula unit on average).", "In undoped crystals, on 24 barriers (of 409 meV per formula unit on average), the differences from the RPA are 3% for r²SCAN+rVV10, 4% for r²SCAN, 8% for PBEsol, 4% for LDA and 2% for HSE06.", "The free path is searched twice, the second time harder, and the lower sound one is kept. ", "Our DFT code warns that the Berry phases' mesh is coarse, but 2×2×4 k-points changed 7 polarisations by 0.2% at most.", "Another quasi-random arrangement of the dopants changed 12 uniform barriers by 4% on average, and 19 meV per formula unit at most."], "starting_state": {"r²SCAN+rVV10": {"a_A": 3.138, "c_A": 5.082, "c_over_a": 1.619, "mean_u": 0.3785, "least_and_most_buckling_of_a_column_A": [0.59, 0.65], "volume_per_cation_site_A3": 21.68, "by_element": {"Al": {"coordination": 4.0, "bond_A": 1.892, "bader_charge_e": 2.5}, "Ga": {"coordination": 4.0, "bond_A": 1.942, "bader_charge_e": 1.66}, "N": {"coordination": 4.0, "bond_A": 1.915, "bader_charge_e": -2.08}}}, "gap_eV": {"r²SCAN+rVV10": 3.52, "HSE06": 4.36}}, "uniform_reversal": {"by the layered hexagonal structure": {"motion": "Each buckled layer flattens, and buckles the other way.", "barrier_meV_per_formula_unit": {"r²SCAN+rVV10": 394.5, "r²SCAN": 403.4, "PBEsol": 364.3, "LDA": 374.4, "HSE06": 393.9}, "polarisation_uC_per_cm2": {"r²SCAN+rVV10": 135.5, "r²SCAN": 135.0, "PBEsol": 134.9, "LDA": 137.4}, "steepest_slope_as_a_field_there_and_back_MV_per_cm": {"r²SCAN+rVV10": [42.0, 42.0], "r²SCAN": [42.6, 42.7], "PBEsol": [38.4, 38.4], "LDA": [40.4, 40.4]}, "reversed_state's_energy_meV_per_formula_unit": {"r²SCAN+rVV10": 0.0, "r²SCAN": 0.0, "PBEsol": 0.0, "LDA": 0.0}, "r²SCAN+rVV10": {"anions'_mean_travel_against_the_cations_A": 1.235, "effective_charge_of_an_anion_over_that_travel_e": -2.97, "images": {"charge_switched_uC_per_cm2": [0.0, 7.5, 18.1, 33.8, 57.7, 92.0, 135.5, 179.0, 213.3, 237.2, 252.9, 263.5, 271.0], "energy_meV_per_formula_unit": [0.0, 23.5, 82.9, 167.4, 267.5, 357.2, 395.1, 357.4, 267.4, 167.3, 82.9, 23.5, 0.0], "largest_force_left_eV_per_A": 0.05}}, "top": {"r²SCAN+rVV10": {"a_A": 3.295, "c_A": 4.415, "c_over_a": 1.34, "mean_u": 0.5, "least_and_most_buckling_of_a_column_A": [0.0, 0.0], "volume_per_cation_site_A3": 20.76, "by_element": {"Al": {"coordination": 4.2, "bond_A": 1.935, "bader_charge_e": 2.52}, "Ga": {"coordination": 4.0, "bond_A": 1.965, "bader_charge_e": 1.72}, "N": {"coordination": 4.1, "bond_A": 1.95, "bader_charge_e": -2.12}}}, "gap_eV": {"r²SCAN+rVV10": 2.8, "HSE06": 3.6}}}}, "lowest_free_path_found": {"search": "PET-MAD relaxed 10 paths, towards 1 reversed state. The one that was kept, by its r²SCAN+rVV10 top, began as the route by the layered hexagonal structure, taken by single columns. It has 22 high summits in PET-MAD, of which r²SCAN+rVV10 refined 1.", "barrier_meV_per_formula_unit": {"r²SCAN+rVV10": 106.9, "r²SCAN": 102.1, "PBEsol": 102.5, "LDA": 108.4, "HSE06": 100.8}, "r²SCAN+rVV10": {"barrier_eV_per_cell": 5.13, "barrier_over_the_lowest_uniform_one": 0.27, "columns_at_the_top": {"under a fifth of the way": 10, "on their way": 1, "over four fifths of the way": 13}}, "top": {"r²SCAN+rVV10": {"a_A": 3.151, "c_A": 5.154, "c_over_a": 1.636, "mean_u": 0.5175, "least_and_most_buckling_of_a_column_A": [-0.68, 0.69], "volume_per_cation_site_A3": 22.16, "by_element": {"Al": {"coordination": 4.0, "bond_A": 1.89, "bader_charge_e": 2.5}, "Ga": {"coordination": 3.9, "bond_A": 1.936, "bader_charge_e": 1.67}, "N": {"coordination": 3.9, "bond_A": 1.911, "bader_charge_e": -2.08}}}, "gap_eV": {"r²SCAN+rVV10": 3.21, "HSE06": 4.04}}}, "changes": {"from": "AlN, stress-free", "the barrier to uniform reversal by the layered hexagonal structure, in meV per formula unit": {"r²SCAN+rVV10": 168.3, "r²SCAN": 168.6, "PBEsol": 169.8, "LDA": 180.3, "HSE06": 170.3, "methods_agree_on_the_sign": "yes"}, "the barrier on the lowest free path found, in meV per formula unit": {"r²SCAN+rVV10": 11.9, "r²SCAN": 10.7, "PBEsol": 10.0, "LDA": 12.4, "HSE06": 8.8, "methods_agree_on_the_sign": "yes"}, "the polarisation that reverses by the layered hexagonal structure, in μC/cm²": {"r²SCAN+rVV10": 0.5, "r²SCAN": 0.3, "PBEsol": 1.1, "LDA": 1.4, "methods_agree_on_the_sign": "too close to tell"}}, "r²SCAN+rVV10_structure_at_the_top_by_the_layered_hexagonal_structure": {"cell_A": [[9.886, 0.0, 0.0], [0.0, 11.416, 0.0], [0.0, 0.0, 8.83]], "fractional_positions": {"Al": "0.9984 0.0024 0.9698; 0.1645 0.2491 0.9659; 0.9977 0.0022 0.4701; 0.1649 0.2490 0.4733; 0.9993 0.1670 0.7189; 0.1649 0.4159 0.7168; 0.9982 0.6660 0.2272; 0.9986 0.4986 0.4755; 0.9985 0.6656 0.7129; 0.3334 0.1676 0.2226; 0.5020 0.4157 0.2223; 0.5015 0.2498 0.4672; 0.5012 0.9180 0.2240; 0.5016 0.9171 0.7152; 0.8345 0.2502 0.9593; 0.6688 0.0012 0.4698; 0.8337 0.2503 0.4787; 0.6678 0.1661 0.7136; 0.8333 0.4165 0.7163; 0.6683 0.4991 0.9654; 0.8329 0.9168 0.2255; 0.6680 0.4991 0.4733; 0.8334 0.7507 0.4702; 0.6675 0.6664 0.7162", "Ga": "0.9993 0.1678 0.2202; 0.1648 0.4159 0.2220; 0.9982 0.4989 0.9648; 0.1646 0.7504 0.9700; 0.1663 0.9181 0.2200; 0.1648 0.7506 0.4698; 0.1657 0.9174 0.7197; 0.3338 0.0014 0.9715; 0.5011 0.2495 0.9710; 0.3331 0.0015 0.4681; 0.3332 0.1675 0.7171; 0.5010 0.4161 0.7172; 0.3331 0.4974 0.9696; 0.5023 0.7503 0.9681; 0.3334 0.6663 0.2198; 0.3333 0.4971 0.4696; 0.5021 0.7497 0.4709; 0.3341 0.6668 0.7195; 0.6682 0.0008 0.9694; 0.6672 0.1663 0.2236; 0.8334 0.4168 0.2221; 0.8330 0.7505 0.9697; 0.6684 0.6664 0.2223; 0.8327 0.9159 0.7155", "N": "0.9965 0.0013 0.2200; 0.1671 0.2489 0.2196; 0.9992 0.1673 0.4785; 0.1629 0.4134 0.4787; 0.9977 0.0026 0.7200; 0.1645 0.2497 0.7196; 0.9991 0.1672 0.9606; 0.1640 0.4131 0.9603; 0.9993 0.5019 0.2291; 0.1624 0.7486 0.2204; 0.9966 0.6644 0.4702; 0.1623 0.9198 0.4696; 0.9993 0.5006 0.7111; 0.1626 0.7484 0.7194; 0.9978 0.6652 0.9700; 0.1627 0.9197 0.9702; 0.3370 0.0014 0.2202; 0.4995 0.2500 0.2281; 0.3320 0.1710 0.4617; 0.5047 0.4156 0.4613; 0.3369 0.9994 0.7194; 0.5021 0.2486 0.7102; 0.3307 0.1702 0.9780; 0.5047 0.4169 0.9780; 0.3347 0.4966 0.2196; 0.5021 0.7531 0.2200; 0.3334 0.6661 0.4695; 0.5030 0.9186 0.4694; 0.3318 0.4971 0.7197; 0.5035 0.7525 0.7191; 0.3335 0.6665 0.9699; 0.5019 0.9180 0.9699; 0.6668 0.9987 0.2288; 0.8332 0.2507 0.2193; 0.6688 0.1673 0.4776; 0.8323 0.4154 0.4791; 0.6651 0.0004 0.7104; 0.8336 0.2501 0.7187; 0.6700 0.1679 0.9598; 0.8309 0.4145 0.9594; 0.6663 0.4994 0.2196; 0.8357 0.7510 0.2293; 0.6702 0.6638 0.4780; 0.8345 0.9172 0.4624; 0.6682 0.5006 0.7191; 0.8342 0.7484 0.7107; 0.6687 0.6632 0.9606; 0.8357 0.9177 0.9785"}}, "run_times": ["one route's r²SCAN+rVV10 relaxations and elastic bands in our DFT code, with starts and steps from PET-MAD (96 atoms): 666 s on 4 vCPUs (AMD EPYC).", "a search for paths with PET-MAD, and its r²SCAN+rVV10 saddles in our DFT code (96 atoms): 2,553 s on 8 vCPUs (AMD EPYC).", "a search for paths with PET-MAD, and its r²SCAN+rVV10 saddles in our DFT code (96 atoms): 4,149 s on 16 vCPUs (AMD EPYC).", "r²SCAN+rVV10 single points in our DFT code, with a search for lower electronic states and Bader charges (96 atoms): 286 s on 16 vCPUs (AMD EPYC).", "the phases, bands and saddle relaxed again in r²SCAN, in our DFT code, with steps from PET-MAD (96 atoms): 418 s on 8 vCPUs (AMD EPYC).", "r²SCAN single points in our DFT code, with a search for lower electronic states (96 atoms): 70 s on 16 vCPUs (AMD EPYC).", "the phases, bands and saddle relaxed again in PBEsol, in our DFT code, with steps from PET-MAD (96 atoms): 356 s on 8 vCPUs (AMD EPYC).", "PBEsol single points in our DFT code, with a search for lower electronic states (96 atoms): 38 s on 16 vCPUs (AMD EPYC).", "the phases, bands and saddle relaxed again in LDA, in our DFT code, with steps from PET-MAD (96 atoms): 366 s on 8 vCPUs (AMD EPYC).", "LDA single points in our DFT code, with a search for lower electronic states (96 atoms): 43 s on 16 vCPUs (Intel Xeon).", "HSE06 single points in our DFT code, with a search for lower electronic states (96 atoms): 33 s on one H200.", "r²SCAN+rVV10 single points in our DFT code, with a search for lower electronic states and Berry phases (96 atoms): 114 s on 8 vCPUs (AMD EPYC).", "r²SCAN single points in our DFT code, with a search for lower electronic states and Berry phases (96 atoms): 99 s on 16 vCPUs (AMD EPYC).", "PBEsol single points in our DFT code, with a search for lower electronic states and Berry phases (96 atoms): 71 s on 16 vCPUs (AMD EPYC).", "LDA single points in our DFT code, with a search for lower electronic states and Berry phases (96 atoms): 62 s on 16 vCPUs (Intel Xeon)."]}